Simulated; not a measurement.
{"step": "CH2OH* → CH2* + OH*", "face": "W(110)", "about": "Part of a network of reactions for the thermal atomic layer deposition of W on itself. The slab was cut from the crystal at rev-vdW-DF2's lattice (a = 3.172 Å), and is 6.7 Å thick, with its lowest 50% of atoms held. In rev-vdW-DF2's tests of this slab with Cl, CO and an adatom, a finer k-mesh than the energies' moved an energy of adsorption by up to 0.04 eV (2.1%), a wider cell (where the site was the same) by 0.010 eV (0.5%), and more held layers by 0.02 eV (0.8%), where the percentages are of those energies' mean size.", "method": "Plane-wave PAW DFT in our DFT code. rev-vdW-DF2 made the structures and vibrations, from starts that learned potentials proposed, and r²SCAN+rVV10, optB88-vdW and RPBE are single points on those structures. optB88-vdW is close kin to rev-vdW-DF2, so their agreement shows little, and RPBE has no dispersion, so it binds large fragments too weakly. A star marks what is adsorbed. Each fragment is alone in its cell on a clean face, where a film that grows is crowded and rough. Energies are electronic, with no zero-point energy unless they say so. The slab is W64, with its lowest 32 atoms held, in a cell of 1.14 nm² by 22.5 Å, with a dipole correction. Its k-mesh is 3×3 for structures and 3×3 for energies, which are extrapolated from a Gaussian smearing of 0.2 eV. Each energy had a search for lower electronic states. rev-vdW-DF2's also tested for a magnet, and the other methods have spin only where it found one. Wavenumbers are with the slab held still, so by the reduced mass the stretch of a bond to one of its atoms is too low, by up to about half where that atom is much the lighter. Reactants and products are each at their lowest found, and apart, from runs that aren't among those timed here. Atoms count as bonded within 1.22 times the sum of their covalent radii plus 0.1 Å, and hollows of different stacking aren't told apart.", "search": "The learned potential PET-MAD began 18 scans and 40 guesses with the bonds half made, and refined the lowest, which it also tried at 24 other places. Another learned potential climbed from 32 copies of the lowest tops. DFT tried 4 of the lowest paths, and a lower one may exist. Moves between sites and conformers are taken to be faster than the step. One calculator jumped between all these structures, which is the likely cause of any warning on its trajectory's energy.", "known_errors": ["Against 15 barriers of small molecules on Ru, Rh, Ir and NiAl, derived from measurements (three are those of functionals that match molecular beams, one of them RPBE), the mean absolute error was 0.41 eV (46% of the mean size) in rev-vdW-DF2, 0.50 (55%) in r²SCAN+rVV10, 0.35 (39%) in optB88-vdW and 0.16 (18%) in RPBE. On average rev-vdW-DF2 put the 7 from the gas 0.56 eV (77%) too low, the 5 splittings on the surface 0.29 eV (31%) too low and the 3 recombinations 0.28 eV (22%) too high. In rev-vdW-DF2, 29 differences between them of over 0.2 eV (0.87 on average) were 58% off, and 86% had the right sign. So rev-vdW-DF2 missed our pass mark (0.2 eV and 25%, with differences under 50% off and 85% right in sign). RPBE met it. Trends between faces are barely tested. No measured case had a halogen, a precursor or a large ligand, or was on Mo or a silicide.", "A random 162 steps were searched again on PET-MAD alone, about three times as hard and from another seed. In rev-vdW-DF2 its top was over 0.1 eV lower (about 14% of a typical barrier) in 24, and that much higher in 11. Only 10 of the lower ones were converged saddles that lead to the products, and those were at most 0.5 eV lower.", "As a test of the program alone, VASP made r²SCAN+rVV10 single points on the same structures for 1099 steps of smaller fragments without spin. Its barriers differed from our DFT code's by a mean 0.004 eV (0.6% of their mean size), and by at most 0.03."], "outcome": "The top is a saddle that was converged on DFT's forces, with a negative curvature along its mode. DFT relaxations from its two sides gave the structures before and after it. Those could stop at 0.05 eV/Å, so either may be a shelf and no true minimum.", "top_above_the_reactants_eV": {"rev-vdW-DF2": 0.21, "r²SCAN+rVV10": 0.21, "optB88-vdW": 0.2, "RPBE": 0.21, "range": "0.01 eV, 5% of their mean size (0.01 eV without RPBE)"}, "reaction_energy_eV": {"rev-vdW-DF2": -1.67, "r²SCAN+rVV10": -1.85, "optB88-vdW": -1.65, "RPBE": -1.5, "range": "0.35 eV, 21% of their mean size (0.20 eV without RPBE)", "signs": "agree"}, "rates": {"about": "By transition-state theory, at kT/h over the highest in free energy of the top and the two sides, with no tunnelling, diffusion or count of equivalent paths. Where two fragments meet, a constant is per site, and is to be multiplied by both coverages. The adsorbate's atoms vibrate harmonically on a rigid slab, with imaginary modes and those under 50 cm⁻¹ raised to that, which understates the entropy of what is loosely bound.", "°C": [200, 300, 400], "forward": {"rev-vdW-DF2_zero_point_change_to_the_top_eV": -0.08, "rev-vdW-DF2_prefactor_over_the_top_at_300_°C_per_s": "9.7e+12", "log10_rate_constant_per_s": {"rev-vdW-DF2": [11.5, 11.8, 12.1], "r²SCAN+rVV10": [11.5, 11.8, 12.0], "optB88-vdW": [11.6, 11.9, 12.1], "RPBE": [11.6, 11.9, 12.1], "range": [0.1, 0.1, 0.1], "range_without_RPBE": [0.1, 0.1, 0.1]}}, "backward": {"rev-vdW-DF2_zero_point_change_to_the_top_eV": 0.02, "rev-vdW-DF2_prefactor_over_the_top_at_300_°C_per_s": "1.2e+13", "log10_rate_constant_per_s": {"rev-vdW-DF2": [-7.2, -3.7, -1.2], "r²SCAN+rVV10": [-9.2, -5.3, -2.5], "optB88-vdW": [-6.9, -3.4, -0.9], "RPBE": [-5.4, -2.2, 0.1], "range": [3.8, 3.1, 2.6], "range_without_RPBE": [2.3, 1.9, 1.6]}}}, "in_rev-vdW-DF2": {"apart": {"CH2OH*": "C to 2 W; O to 1 W", "CH2*": "C to 3 W; H to 1 W", "OH*": "O to 3 W"}, "along_the_path": {"before": {"eV_against_the_top_on_the_structures_mesh": -0.21, "parting_C1–O4_Å": 1.51, "bonded": "C to 2 W; O to 1 W"}, "top": {"eV_against_the_top_on_the_structures_mesh": 0.0, "parting_C1–O4_Å": 1.86, "bonded": "C to 2 W; H to 1 W; O to 1 W"}, "after": {"eV_against_the_top_on_the_structures_mesh": -1.58, "parting_C1–O4_Å": 3.07, "bonded": "C to 3 W; H to 1 W; O to 2 W"}}, "at_the_top": {"bonds_to_the_slab_Å": {"C1–W(s)": [2.16, 2.31], "H3–W(s)": [2.12], "O4–W(s)": [2.1]}, "own_bonds_Å": {"C1–H2": 1.1, "C1–H3": 1.14, "O4–H5": 0.98}, "bader_charge_e": -0.77, "bader_charges_e": {"C1": -0.44, "H2": 0.09, "H3": 0.04, "O4": -1.01, "H5": 0.55}, "work_function_eV": {"clean": 5.02, "with_it": 4.53}, "d_band_centre_of_the_bonded_atoms_when_clean_eV": 0.0, "largest_move_of_a_slab_atom_Å": 0.13, "wavenumbers_cm-1": "407i 127 154 293 393 424 456 611 760 845 971 1320 2612 2959 3552", "structure_Å": "C1 0.00 0.00 1.73; H2 0.62 -0.33 2.57; H3 -1.07 -0.11 2.09; O4 0.01 1.81 2.17; H5 0.82 1.99 2.70; W(s) -1.50 -0.46 0.04; W(s) 1.25 -0.50 0.03; W(s) 0.34 2.14 0.12"}}, "run_times": ["a search for a fragment's poses with the learned potential PET-MAD (69 atoms): 182 s on 16 vCPUs (Intel Xeon).", "a search for a step's saddles with the learned potential PET-MAD (69 atoms): 819 s on 16 vCPUs (AMD EPYC).", "rev-vdW-DF2 search for a saddle and its ends in our DFT code, with the learned potential PET-MAD choosing the steps, 2 runs (69 atoms): 660 to 1,590 s each on 16 vCPUs (AMD EPYC, Intel Xeon).", "rev-vdW-DF2 relaxation of a slab in our DFT code (64 atoms): 78 s on 16 vCPUs (Intel Xeon).", "rev-vdW-DF2 single point on a slab in our DFT code, with a search for lower electronic states, 3 runs (64 to 69 atoms): 35 to 337 s each on 16 vCPUs (AMD EPYC).", "r²SCAN+rVV10 single point on a slab in our DFT code, with a search for lower electronic states, 2 runs (64 to 69 atoms): 188 to 196 s each on 16 vCPUs (AMD EPYC, Intel Xeon).", "optB88-vdW single point on a slab in our DFT code, with a search for lower electronic states, 2 runs (64 to 69 atoms): 65 to 75 s each on 16 vCPUs (AMD EPYC).", "RPBE single point on a slab in our DFT code, with a search for lower electronic states, 2 runs (64 to 69 atoms): 36 to 56 s each on 16 vCPUs (AMD EPYC, Intel Xeon).", "searches for saddles and their ends with a learned potential, and not DFT (69 atoms): 4 s on one shared H100.", "rev-vdW-DF2 force constants of an adsorbate by finite differences in our DFT code (69 atoms): 1,711 s on 16 vCPUs (Intel Xeon)."]}